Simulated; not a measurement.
{"material": "amorphous As₁₁Ge₁₁Se₇₈", "nominal_atomic_percent": {"As": 11.0, "Ge": 11.0, "Se": 78.0}, "how_its_cells_were_made": "A learned potential (a NEP) cooled 6 melts of about 100 atoms (starting temperature 1200 K) at 0.7 K/ps, under 0.3 GPa, and another, PET-MAD, annealed them. VASP, in r²SCAN+rVV10 without spin, then relaxed each glass's atoms and volume at 0 K. The melts were cooled under a load, which was chosen to bring six trial glasses near their measured densities. So fast a quench leaves more disorder than a real glass has, and the composition may really crystallise or unmix.", "cell": "Number 2 of 6. One cell's values scatter about the glass's.", "atoms_in_the_cell": {"As": 12, "Ge": 11, "Se": 79}, "structure": {"method": "A learned potential's quench, last relaxed in r²SCAN+rVV10 by our DFT code.", "cubic_cell_side_angstrom": 14.596, "positions_angstrom": {"As": [[2.19, 12.97, 2.57], [8.3, 4.94, 9.71], [9.13, 7.39, 12.26], [2.28, 13.14, 11.41], [5.16, 13.28, 0.3], [7.02, 5.54, 3.81], [4.42, 10.43, 12.58], [0.36, 5.38, 12.04], [10.83, 10.66, 2.41], [0.66, 10.7, 9.59], [6.14, 7.17, 12.45], [9.75, 11.92, 9.23]], "Ge": [[2.63, 8.59, 5.18], [12.84, 12.62, 7.87], [1.53, 5.75, 5.98], [10.62, 4.32, 5.5], [13.99, 3.03, 6.33], [6.3, 1.94, 10.41], [12.47, 7.18, 11.01], [8.23, 14.42, 13.45], [14.06, 11.95, 0.98], [8.59, 8.37, 2.48], [11.89, 13.68, 13.49]], "Se": [[9.55, 1.8, 1.95], [1.06, 8.23, 0.4], [3.45, 6.44, 10.35], [10.66, 13.53, 7.66], [13.98, 10.56, 2.95], [9.37, 2.75, 9.45], [0.04, 4.92, 1.23], [8.46, 6.67, 0.79], [5.43, 10.91, 0.16], [9.74, 2.11, 5.65], [4.52, 2.63, 6.43], [7.21, 12.19, 4.71], [11.15, 7.57, 9.08], [8.07, 10.75, 7.95], [0.41, 7.79, 5.51], [1.42, 1.92, 14.08], [9.25, 6.11, 6.29], [3.19, 10.42, 6.63], [4.59, 9.45, 8.23], [3.73, 1.93, 13.68], [3.07, 7.86, 1.53], [0.86, 2.82, 8.19], [1.49, 0.69, 2.64], [9.13, 13.4, 4.16], [10.99, 11.49, 13.41], [13.64, 10.74, 6.61], [12.37, 4.61, 7.06], [13.21, 0.89, 5.68], [12.9, 14.0, 1.04], [0.86, 2.34, 11.78], [4.64, 3.97, 14.43], [10.82, 11.86, 4.54], [8.47, 10.58, 1.72], [4.58, 1.03, 4.74], [11.35, 7.76, 13.01], [1.28, 11.01, 11.92], [4.67, 12.55, 11.51], [4.57, 13.17, 2.65], [1.75, 12.2, 0.33], [7.39, 14.04, 1.04], [10.8, 8.38, 3.32], [2.27, 0.43, 4.83], [11.18, 4.85, 3.22], [8.24, 2.37, 3.89], [0.05, 7.92, 11.44], [11.66, 2.66, 2.56], [13.02, 4.88, 10.7], [6.22, 7.26, 0.29], [9.22, 8.46, 10.08], [13.46, 4.77, 13.81], [8.3, 13.53, 10.3], [2.71, 8.38, 9.33], [0.79, 3.98, 4.6], [13.09, 10.47, 14.01], [3.32, 9.57, 3.12], [6.28, 9.38, 11.44], [3.76, 6.57, 5.75], [6.02, 4.28, 10.21], [6.95, 1.69, 12.69], [14.1, 7.13, 1.77], [6.75, 7.95, 3.92], [3.75, 6.92, 12.64], [4.39, 0.65, 7.83], [12.92, 11.38, 9.9], [13.25, 14.03, 11.55], [5.57, 3.12, 1.84], [6.81, 12.5, 7.0], [7.65, 1.49, 8.48], [14.48, 14.34, 7.42], [13.21, 1.8, 11.74], [10.35, 0.89, 13.4], [4.78, 4.65, 3.46], [0.35, 11.65, 4.86], [4.03, 1.25, 10.05], [1.11, 5.17, 8.26], [7.14, 5.1, 6.19], [1.86, 12.77, 9.03], [8.16, 12.33, 12.37], [9.38, 5.03, 11.84]]}}, "density": {"method": "The volume that VASP's r²SCAN+rVV10 gave after the learned potential's quench.", "known_error": "It was about 4% under the measured density in 32 chalcogenide glasses and films.", "g_per_cm3": 4.24}, "thermal_conductivity": {"method": "Calculated by the harmonic theory of Allen and Feldman, in r²SCAN+rVV10 without spin, by our plane-wave PAW DFT code. That relaxed the cell's atoms again at its volume, to 0.003 eV/Å, and found its force constants by perturbation theory, at 300 eV and Γ. They were interpolated to 4×4×4 wavevectors, with the long-ranged forces of the Born charges. A mode's diffusivity sums its couplings to the others by the heat flux, and we gave that sum's delta function a Gaussian's standard deviation of 0.36 meV, which is four spacings of the lower half of the modes. The modes have Bose–Einstein statistics, and the structure is frozen at every temperature. Anharmonicity, the long free paths of sound waves, any electrons' heat and a film's interfaces are left out.", "known_error": "It usually reads low, and it failed its check on changes. For about 35 chalcogenide glasses and films at room temperature, it gave a median of about 0.75 of the measured value, and 0.6 to 1.15 for eight in ten. Most bulk selenides read about 0.7, as did Ge₂Sb₂Te₅, the best-measured film, while one laboratory's films and two Te-rich glasses mostly read high. It followed the changes among bulk Ge–Ga–Se glasses, but among like tellurides it did worse than assuming none. Other temperatures are unchecked, and many such glasses soften or crystallise below 600 K.", "at_300_k_w_per_m_k": 0.139, "along_x_y_and_z_at_300_k_w_per_m_k": [0.158, 0.113, 0.145], "by_temperature_w_per_m_k": {"100 K": 0.126, "150 K": 0.133, "200 K": 0.136, "250 K": 0.138, "300 K": 0.139, "400 K": 0.14, "500 K": 0.14, "600 K": 0.14}}, "dielectric_response": {"method": "Perturbation theory in r²SCAN+rVV10 by our DFT code, on one shifted k-point, with the ions' part from the harmonic modes at Γ. One soft mode can dominate that part in a cell.", "known_error": "These weren't checked against measurements, and defect levels in a quenched cell's gap can inflate them. In 99 chalcogenide cells the electronic constant was a median 6% above that of a method in VASP, and the static one 9%.", "electronic_dielectric_constant": 7.18, "static_dielectric_constant": 9.52, "mean_born_charges_e": {"As": 1.93, "Ge": 2.41, "Se": -0.63}}, "run_times": ["r²SCAN+rVV10 relaxation, perturbation theory with a field and Allen–Feldman sums in our DFT code (102 atoms): 1,146 s on 16 vCPUs (AMD EPYC)."]}